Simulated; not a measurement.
{"formula": "Zr4AlC2", "space_group": "Cmcm", "property": "surface energy and work function", "of": {"face": "(0 1 0)", "terminations": ["2 Zr, with Zr at 0.91 Å beneath it as cut", "Zr, with Al at 0.34 Å beneath it as cut"]}, "method": {"name": "r²SCAN on a slab", "program": "dft", "known_error": "In our r²SCAN tests, work functions were 0.2 eV too low on average and up to 0.7 (37 faces of 16 crystals), and five elements' mean surface energies within 21% of measurement; compounds' are untested."}, "notes": ["The surface stress is rough: in our test on one face of a metal, it went from 0.8 to 1.9 N/m with the mesh and the thickness.", "The cut breaks 24.4 Zr–Zr (3.24 to 3.57 Å), 14.6 Zr–Al (2.76 to 3.25 Å) and 9.7 Zr–C (2.42 Å) bonds per nm², for the two new faces together.", "The slab's two sides differ, so its energy and stress are their means, and any pair of numbers is in the order of the terminations.", "The slab is bare and stoichiometric. A learned potential (PET-OMat) chose its cut and starting positions, from which r²SCAN relaxed it, with its middle held. A reconstruction may have been missed, and no other thickness was tried."], "structure": {"cell": {"a": 3.425, "b": 11.425, "c": 11.982}, "sites": [["Zr", "4a", 0, 0, 0], ["Zr", "4c", 0, 0.4199, 0.25], ["Zr", "8f", 0, 0.261, 0.6051], ["Al", "4c", 0, 0.1098, 0.25], ["C", "8f", 0, 0.3637, 0.0598]], "relaxed_in": "r²SCAN", "starting_structure": "a calculated one from the Alexandria database", "slab": {"atoms": 28, "thickness_A": 11.4, "surface_cell": {"a": 3.42, "b": 11.98, "gamma": 90.0}}}, "values": {"mean_surface_energy_J_per_m2": 2.53, "work_function_eV": [3.46, 3.52], "mean_tensile_surface_stress_averaged_over_directions_N_per_m": 0.6, "outer_atoms_move_out_from_slab_middle_A": [{"Zr": -0.22}, {"Zr": -0.08}]}, "ground_state": {"method": "r²SCAN", "program": "dft", "energy_above_hull_meV_per_atom": 62, "magnetic_order": "none"}, "notes_on_the_results": {"notes": ["Another cut of this face gives 2.33 J/m²."]}, "run_times": {"this_property": ["The learned potential PET-OMat, first guess at the structure, which DFT may not use (14 atoms): 10 s on 4 vCPUs (AMD EPYC).", "The learned potential PET-OMat, screening and relaxations of candidate slabs, 3 runs (at most 112 atoms): from 49 s (1 face) to 4.0 min (13 faces) on 16 vCPUs (Intel Xeon), summing to 5.7 min.", "r²SCAN relaxation in a fixed cell (14 atoms, 121 k-points, cell with vacuum, 6 steps): 75 s on 4 vCPUs (Intel Xeon 6975P-C).", "r²SCAN single point, 9 runs: from 16 s (14 atoms, 256 k-points, cell with vacuum) to 77 s (28 atoms, 80 k-points, cell with vacuum) on 16 vCPUs, summing to 6.5 min.", "r²SCAN single point (28 atoms, 80 k-points, cell with vacuum): 8.9 min on 4 vCPUs (AMD EPYC 7R43).", "r²SCAN relaxation in a fixed cell, 4 runs (cell with vacuum): from 52 s (28 atoms, 44 k-points, 6 steps) to 82 s (28 atoms, 33 k-points, 7 steps) on 16 vCPUs (AMD EPYC), summing to 4.1 min.", "Together these used 5.0 vCPU-hours.", "These runs were for 5 cuts of its faces together."]}}